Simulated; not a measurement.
{"formula": "HfCuAl", "space_group": "P-6m2", "property": "relaxed structure and formation energy", "method": {"name": "r²SCAN", "program": "dft", "known_error": "On alloys and other crystals with few anions or none in our tests, it missed measured formation enthalpies by 0.05 eV per atom and volumes by 1.5% on average. Its competing phases and elements may have used any of our builds. Put on one zero, their energies agreed within 0.13 meV per atom in nine of ten, but about one magnetic run in fifty ended in another state."}, "notes": ["A learned potential took the relaxation's first steps, and DFT finished it. No distortion of lower symmetry was looked for, except any that an order of spins or orbitals brings, so the crystal may be unstable against one.", "The values with spin–orbit coupling rest on a further run, with no atom moved. All the others leave it out.", "The hull is built from a list of measured and predicted phases of these elements, in the same method. Most of those were relaxed by a learned potential and then loosely by DFT, which in a few left the potential's cell as it was.", "In our tests the cohesive energies of 22 transition metals missed by 0.4 eV per atom on average, and a compound carries its elements' errors in proportion.", "The states at the Fermi level are averaged over about 0.1 eV.", "A label such as Hf1 counts that element's sites, in the structure's order.", "The formation energy is relative to hcp Hf, fcc Cu and fcc Al."], "values": {"formation_energy_eV_per_atom": -0.383, "energy_above_hull_meV_per_atom": 58, "cohesive_energy_eV_per_atom": 5.0, "band_gap_eV": 0.0, "states_at_fermi_level_per_eV_per_atom": 0.47, "unenhanced_sommerfeld_coefficient_mJ_per_K2_per_mol_of_atoms": 1.1, "density_g_per_cm3": 9.14, "volume_Å3_per_atom": 16.28, "magnetic_order": "none", "formation_energy_with_spin_orbit_eV_per_atom": -0.382, "band_gap_with_spin_orbit_eV": 0.0, "states_at_fermi_level_with_spin_orbit_per_eV_per_atom": 0.47, "dimensions_of_bonding": 3, "is_polar": false, "nearest_neighbours_Å": {"Cu–Al": 2.45, "Hf–Cu": 2.89, "Hf–Al": 2.9}, "neighbours": {"Hf1": "6 Cu at 2.89 Å, 6 Al at 2.92 Å and 2 Hf at 3.14 Å", "Hf2": "6 Al at 2.90 Å, 6 Cu at 2.93 Å and 2 Hf at 3.14 Å", "Cu": "3 Al at 2.45 Å, 6 Hf (3 at 2.89 and 3 at 2.93 Å) and 1 Cu at 3.06 Å", "Al": "3 Cu at 2.45 Å, 6 Hf (3 at 2.90 and 3 at 2.92 Å) and 2 Al at 3.11 and 3.17 Å"}, "lowest_mixture_of_other_formulas": [{"formula": "Hf6Cu16Al7", "space_group": "Fm-3m", "share_of_atoms": 0.562, "formation_energy_eV_per_atom": -0.364, "structure_is_by_analogy": true}, {"formula": "Hf4Al3", "space_group": "P6/mmm", "share_of_atoms": 0.298, "formation_energy_eV_per_atom": -0.446, "structure_is_from": "the Materials Project"}, {"formula": "Hf2CuAl3", "space_group": "R-3m", "share_of_atoms": 0.14, "formation_energy_eV_per_atom": -0.502, "structure_is_from": "the Materials Project"}], "energy_above_that_mixture_meV_per_atom": 25}, "structure": {"cell": {"a": 4.239, "c": 6.279}, "sites": [["Hf", "1a", 0, 0, 0], ["Hf", "1b", 0, 0, 0.5], ["Cu", "2h", "1/3", "2/3", 0.2435], ["Al", "2i", "2/3", "1/3", 0.2523]], "relaxed_in": "r²SCAN", "before_relaxation": {"source": "a calculated one from the Alexandria database", "space_group": "P-6m2", "cell": {"a": 4.245, "c": 6.394}, "sites": [["Hf", "1a", 0, 0, 0], ["Hf", "1b", 0, 0, 0.5], ["Cu", "2h", "1/3", "2/3", 0.224], ["Al", "2i", "2/3", "1/3", 0.2605]]}}, "notes_on_the_results": {"notes": ["The crystal lies 58 meV per atom above another structure of this formula, one from Alexandria in space group P-62m. That structure has a formation energy of −0.441 eV per atom and 16.1 Å³ per atom, and is listed with 9 atoms in its primitive cell. On its own mesh of k-points, that structure's gap is zero in r²SCAN.", "No lower state came from starting with parallel or opposed spins."]}, "run_times": {"relaxation_and_ground_state": ["The learned potential PET-MAD, first guess at the structure, which DFT may not use (6 atoms): 23 s on 4 vCPUs (Intel Xeon).", "r²SCAN single point, 8 runs: from 13 s (6 atoms, 486 k-points, light settings) to 52 s (12 atoms, 243 k-points, spin-polarised, light settings) on 4 vCPUs (Intel Xeon), summing to 2.8 min.", "r²SCAN single point, 3 runs (12 atoms, 300 k-points, spin-polarised, light settings): 24 to 38 s each on 16 vCPUs, summing to 98 s.", "r²SCAN relaxation, 2 runs (6 atoms, 486 k-points): 32 s (6 steps) and 37 s (8 steps) on 4 vCPUs (Intel Xeon).", "r²SCAN relaxation (6 atoms, 1,152 k-points, 7 steps): 29 s on 16 vCPUs (Intel Xeon).", "r²SCAN single point with band energies (6 atoms, 567 k-points, bands at 198 k-points): 32 s on 4 vCPUs (Intel Xeon).", "r²SCAN single point with density of states (6 atoms, 245 k-points, 1,960-point k-mesh for the density of states): 20 s on 4 vCPUs (Intel Xeon).", "r²SCAN+SOC single point with density of states (6 atoms, 245 k-points, 1,960-point k-mesh for the density of states): 11 s on 16 vCPUs (AMD EPYC).", "Together these used 58 vCPU-minutes."]}}